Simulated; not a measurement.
{"formula": "Cs2PdCl4", "space_group": "P4/mmm", "property": "orbital make-up of the electronic states", "method": {"name": "r²SCAN+rVV10, with Löwdin's projections of the states", "program": "our DFT code", "known_error": "In our tests on 61 crystals, our DFT code and VASP agreed within 0.05 eV on a centre and 1 point on a share nine times in ten, but another choice of orbitals often changes a share by 10 to 60% of itself, and typically moves a centre by 0.1 eV, or by 0.3 for an early metal's d and 0.7 for a metal's p."}, "notes": ["Our DFT code projects the states on free atoms' orbitals, made orthogonal by Löwdin's method, and our own script averages over energy, so counts and shares are approximate.", "A shell's centre is the mean energy of the middle 80% of its filled states, over all its element's atoms, and its marks are the means around their 10% and 90% points. Its count includes its share of the bonds, so a formally empty shell has one too.", "Energies are from the valence-band top, and states are counted down to −12 eV, or −17 for Cs 5p and Cl 3p. A shell may have gaps between its marks, so its centre is a mean and needn't be a level. Weight in a distant band can pull a mark far out, and the centre too.", "The shares of the highest filled and the lowest empty state are means over any states that are degenerate with them. Those within 0.3 eV can differ, since a flatter band nearby can outweigh that state.", "The rest of the states lies in shells that aren't named, such as most elements' outer s, or in no orbital, as between the atoms. Most metals' empty p shells aren't projected on, so their neighbours' counts and shares take in part of that weight.", "The empty d shell of Cs isn't projected on, so the other atoms' shares take in part of that weight.", "These states are calculated without spin–orbit coupling, which would split Cs 5p.", "The remaining notes are on the crystal's structure and ground state.", "In our tests on compounds of Rh, Ir, Pd, Pt or Au with oxygen or a halogen, the gap in r²SCAN+rVV10 was typically 30 to 50% narrower than HSE06's, which may itself be too wide."], "structure": {"cell": {"a": 7.395, "c": 4.604}, "sites": [["Cs", "2e", 0, 0.5, 0.5], ["Pd", "1a", 0, 0, 0], ["Cl", "4j", 0.2218, 0.2218, 0]], "relaxed_in": "r²SCAN+rVV10", "starting_structure": "a measured one from the Crystallography Open Database"}, "values": {"filled_shells": {"Cs 5p": {"electrons_per_atom": 6.0, "centre_eV": -6.59, "lower_mark_eV": -6.7, "upper_mark_eV": -6.1}, "Pd 4d": {"electrons_per_atom": 8.8, "centre_eV": -1.33, "lower_mark_eV": -3.9, "upper_mark_eV": -0.1}, "Cl 3p": {"electrons_per_atom": 5.6, "centre_eV": -2.03, "lower_mark_eV": -3.9, "upper_mark_eV": -0.5}}, "shares_within_0.3_eV_of_the_valence_band_top_percent": {"Pd 4d": 62, "Cl 3p": 35, "the rest": 3}, "shares_within_0.3_eV_of_the_conduction_band_bottom_percent": {"Cl 3p": 48, "Pd 4d": 46, "the rest": 6}, "shares_of_the_highest_filled_state_percent": {"Pd 4d": 57, "Cl 3p": 42, "the rest": 1}, "shares_of_the_lowest_empty_state_percent": {"Cl 3p": 46, "Pd 4d": 46, "the rest": 8}}, "ground_state": {"method": "r²SCAN+rVV10", "program": "our DFT code", "energy_above_hull_meV_per_atom": 8, "magnetic_order": "none"}, "notes_on_the_results": {"notes": ["The highest energy at which Cs 5p holds most of the states is −6.34 eV, and the next band begins 2.10 eV above that.", "The remaining notes are on the crystal's structure and ground state.", "The crystal's relaxation began in space group Cmcm with 14 atoms in the primitive cell, and ended within 0.03 Å of the higher symmetry of space group P4/mmm."]}, "run_times": {"this_property": ["Our DFT code, r²SCAN+rVV10 single point with density of states (7 atoms, 96 k-points, 768-point k-mesh for the density of states): 11 s on 16 vCPUs (AMD EPYC)."]}}